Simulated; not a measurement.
{"fragment": "H2O", "formula": "H2O", "face": "TaSi₂(10-12)", "about": "Part of a network of reactions for the thermal atomic layer deposition of TaSi2 on itself. The slab was cut from the crystal at rev-vdW-DF2's lattice (a = 4.800, c = 6.586 Å), and is 7.6 Å thick, with its lowest 52% of atoms held and Si outermost. In rev-vdW-DF2 it had the lowest surface energy of 24 endings of 6 low-index faces that aren't polar, each in its smallest cell, at chemical potentials midway between those of the film's equilibria with its two neighbouring solids. In rev-vdW-DF2's tests of this slab with Cl, CO and an adatom, a finer k-mesh than the energies' moved an energy of adsorption by up to 0.009 eV (0.6%), a wider cell (where the site was the same) by 0.01 eV (0.7%), and more held layers by 0.06 eV (3.8%), where the percentages are of those energies' mean size.", "method": "Plane-wave PAW DFT. rev-vdW-DF2 made the structures and vibrations, from starts that learned potentials proposed, and r²SCAN+rVV10, optB88-vdW and RPBE are single points on those structures. optB88-vdW is close kin to rev-vdW-DF2, so their agreement shows little, and RPBE has no dispersion, so it binds large fragments too weakly. A star marks what is adsorbed. Each fragment is alone in its cell on a clean face, where a film that grows is crowded and rough. Energies are electronic, with no zero-point energy unless they say so. The slab is Ta27Si60, with its lowest 45 atoms held, in a cell of 1.53 nm² by 22.5 Å, with a dipole correction. Its k-mesh is 2×2 shifted for structures and 3×3 shifted for energies, which are extrapolated from a Gaussian smearing of 0.2 eV. Each energy had a search for lower electronic states. rev-vdW-DF2's also tested for a magnet, and the other methods have spin only where it found one. Free molecules and solids were relaxed in rev-vdW-DF2 too, in cells and meshes of their own, and each method has one cutoff for them and the slab. Atoms count as bonded within 1.22 times the sum of their covalent radii plus 0.1 Å, and hollows of different stacking aren't told apart. Wavenumbers are with the slab held still, so by the reduced mass the stretch of a bond to one of its atoms is too low, by up to about half where that atom is much the lighter.", "search": "The learned potential PET-MAD relaxed 32 starts, which were made by docking it at random sites. It then tried 16 changes to the lowest. Another learned potential relaxed 96 more starts. DFT relaxed 5 of the proposed structures.", "known_errors": ["Against 9 binding energies of H, O and small molecules on Ru, Rh and Ir, derived from measurements, the mean absolute error was 0.33 eV (29% of the mean size) in rev-vdW-DF2, 0.49 (43%) in r²SCAN+rVV10, 0.33 (29%) in optB88-vdW and 0.29 (25%) in RPBE. In rev-vdW-DF2, all of them were too strong. RPBE's error is mostly that of NH₃ and two alkanes, which it binds too weakly or not at all. In rev-vdW-DF2, 7 differences between them of over 0.2 eV (0.61 on average) were 25% off, and 100% had the right sign. So rev-vdW-DF2 missed our pass mark (0.2 eV and 25%, with differences under 50% off and 85% right in sign). Trends between faces are barely tested. No measured case had a halogen, a precursor or a large ligand, or was on Mo or a compound.", "A random 75 early fragments were searched again, about three times as hard and from another seed. In rev-vdW-DF2 that found a state over 0.1 eV lower (3% of a mean formation energy) in 6 of them, by at most 0.8 eV. The larger ones among them had had about 50 to 65 starts on PET-MAD, where later ones have 112."], "adsorption_energy_eV": {"reaction": "H2O(g) → H2O*", "rev-vdW-DF2": -0.43, "r²SCAN+rVV10": -0.53, "optB88-vdW": -0.43, "RPBE": -0.06, "range": "0.47 eV, 130% of their mean size (0.10 eV without RPBE)", "signs": "agree"}, "desorption": {"about": "Whole, by detailed balance with an ideal gas, assuming that every collision sticks with no barrier, on 15 sites a nm². It may react sooner. The adsorbate's atoms vibrate harmonically on a rigid slab, with imaginary modes and those under 50 cm⁻¹ raised to that, which understates the entropy of what is loosely bound.", "°C": [200, 300, 400], "rev-vdW-DF2_zero_point_change_on_adsorbing_eV": 0.08, "free_energy_of_adsorption_at_10_Pa_eV": {"rev-vdW-DF2": [0.65, 0.86, 1.07], "r²SCAN+rVV10": [0.55, 0.77, 0.97], "optB88-vdW": [0.65, 0.86, 1.07]}, "log10_rate_constant_per_s": {"rev-vdW-DF2": [11.2, 11.8, 12.2], "r²SCAN+rVV10": [10.2, 11.0, 11.5], "optB88-vdW": [11.2, 11.8, 12.2], "range": [1.0, 0.8, 0.7]}, "unbound_at_this_structure_or_too_weakly_bound_for_a_rate_in": ["RPBE"]}, "in_rev-vdW-DF2": {"bonded": "O to 1 Ta", "bonds_to_the_slab_Å": {"O1–Ta(s)": [2.42]}, "own_bonds_Å": {"O1–H2": 0.98, "O1–H3": 0.98}, "bader_charge_e": -0.02, "bader_charges_e": {"O1": -1.15, "H2": 0.56, "H3": 0.57}, "work_function_eV": {"clean": 4.94, "with_it": 4.55}, "d_band_centre_of_the_bonded_atoms_when_clean_eV": 0.62, "largest_move_of_a_slab_atom_Å": 0.12, "wavenumbers_cm-1": "66 119 143 223 488 569 1539 3529 3625", "poses_and_their_eV_above_it_on_the_structures_mesh": [["O to 1 Ta", 0.0], ["O to 1 Ta", 0.03], ["O to 1 Ta", 0.06], ["O to 1 Si", 0.25]], "structure_Å": "O1 0.00 0.00 1.71; H2 -0.24 -0.86 2.11; H3 -0.74 0.61 1.91; Ta(s) 0.01 -0.33 -0.68"}, "run_times": ["a search for a fragment's poses with the learned potential PET-MAD (90 atoms): 179 s on 16 vCPUs (AMD EPYC).", "relaxations with a learned potential, and not DFT (90 atoms): 14 s on one shared H100.", "rev-vdW-DF2 relaxation of a slab, 6 runs (87 to 90 atoms): 36 to 638 s each on 16 vCPUs (AMD EPYC, Intel Xeon).", "rev-vdW-DF2 single point on a slab, with a search for lower electronic states, 3 runs (87 to 90 atoms): 24 to 559 s each on 16 vCPUs (AMD EPYC).", "r²SCAN+rVV10 single point on a slab, with a search for lower electronic states, 2 runs (87 to 90 atoms): 109 to 708 s each on 16 vCPUs (AMD EPYC, Intel Xeon).", "optB88-vdW single point on a slab, with a search for lower electronic states, 2 runs (87 to 90 atoms): 45 to 299 s each on 16 vCPUs (AMD EPYC, Intel Xeon).", "RPBE single point on a slab, with a search for lower electronic states, 2 runs (87 to 90 atoms): 39 to 50 s each on 16 vCPUs (AMD EPYC).", "rev-vdW-DF2 force constants of an adsorbate by finite differences in the DFT code (90 atoms): 1,279 s on 16 vCPUs (Intel Xeon)."]}